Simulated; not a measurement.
{"formula": "LiPrO2", "space_group": "P2_1/c", "property": "point defect", "of": {"defect": "O vacancy", "site": ["O", "4e", 0.0733, 0.6305, 0.7961]}, "method": {"name": "DD-RSH-CAM supercell at one k-point, with the atoms held where r²SCAN left them after a search in PBEsol, and corrected for its size", "program": "VASP 6.6.1, with our DFT code for the band gap and the permittivities, and pydefect 0.10.1 for the correction", "known_error": "Seven anion vacancies' levels were 0.2 eV from measured ones on average."}, "notes": ["VASP then ran DD-RSH-CAM on five of the defect's structures and on the perfect cell, with the atoms held. Those are the states that were stable in r²SCAN or might become so, and the hybrid hasn't tested any other charge. The valence-band top is the perfect cell's highest level, moved by r²SCAN's step from its k-point to the true top, and the gap of 6.2 eV is DD-RSH-CAM's by our DFT code. The 4f electrons of Pr are held in the core, so any band edge, level or trapping that they would bring is left out. DD-RSH-CAM's share of exact exchange falls from 100% at short range to 24% at long range, which is the inverse of the crystal's electronic permittivity, and is half way between at 0.4 Å.", "The remaining notes are on the crystal's structure and ground state.", "Pr is calculated as trivalent, with its 4f electrons held in the core, so their moment and levels are left out. Its PAW file is pslibrary's, regenerated with an added f projector that was set by agreement with VASP.", "Pr's filled 4f level can really lie above the anions' bands, and narrow the gap greatly.", "The gap in r²SCAN is usually too narrow, unless a real 4f level lies inside it."], "caution": "Some of these results are doubtful; see the notes after them.", "values": {"host_band_gap_eV": 6.23, "stable_charges": [2, 1, 0, -1], "further_charges_may_be_stable": true, "transition_levels": [{"charges": "+2/+1", "above_valence_band_eV": 3.86, "below_conduction_band_eV": 2.38}, {"charges": "+1/0", "above_valence_band_eV": 4.54, "below_conduction_band_eV": 1.69}, {"charges": "0/-1", "above_valence_band_eV": 5.44, "below_conduction_band_eV": 0.79}]}, "structure": {"cell": {"a": 5.813, "b": 6.146, "c": 5.827, "beta": 102.26}, "sites": [["Li", "4e", 0.1638, 0.1418, 0.1888], ["Pr", "4e", 0.2989, 0.57, 0.1984], ["O", "4e", 0.0733, 0.6305, 0.7961], ["O", "4e", 0.4084, 0.2386, 0.9838]], "relaxed_in": "r²SCAN", "starting_structure": "a calculated one from the Materials Project"}, "ground_state": {"method": "r²SCAN", "program": "our DFT code", "energy_above_hull_meV_per_atom": 0, "magnetic_order_without_4f_moments": "none"}, "notes_on_the_results": {"notes": ["Charges from +2 to −2 were calculated, in a supercell of 64 atoms whose images lie 9.5 Å apart. There, at one mean-value k-point, away from Γ, VASP relaxed 14 defect structures with PBEsol, and then, with r²SCAN, the best at each charge that the defect held. A relaxation stops, often at its first step in the second functional, once it is predicted to gain under 4 meV more in the first or 8 meV in the second, and that gain is counted. One that runs out of steps may have up to 50 meV left. The size correction (after Kumagai and Oba) uses a static permittivity of 15.1 to 19.5 by axis. Of two sites it is on the one that is lowest at a charge of +2, by 0.01 eV in PBEsol. Its other charges were started only there, and on another site its levels may differ.", "A charge of −2 isn't counted, since its last carriers may belong to the host, and stay near the defect only in so small a cell. But it may be a real state of the defect.", "As the Fermi level rises through the gap, the defect's charge seems to go from +2 to +1, then 0, then −1, then −2. (+2/+1) lies 3.86 eV above the valence-band top and 2.38 eV below the conduction-band bottom. (+1/0) lies 4.54 eV above the valence-band top and 1.69 eV below the conduction-band bottom. (0/−1) lies 5.44 eV above the valence-band top and 0.79 eV below the conduction-band bottom. (−1/−2) isn't settled, and came out 5.82 eV above the valence-band top and 0.42 eV below the conduction-band bottom.", "Counting from the valence-band top, the study from r²SCAN's energies, in HSE06's gap of 5.0 eV, has (+2/+1) at 2.84 eV; (+1/0) at 3.81 eV; (0/−1) at 4.61 eV. That puts (+2/+1) 2.12 eV, (+1/0) 1.15 eV and (0/−1) 0.34 eV below HSE06's conduction-band bottom.", "At a charge of +2, its 2 nearest Li (at first 1.90 to 1.98 Å away) move by 0.3 to 0.6 Å outwards. At a charge of +1, with one unpaired electron and 59% of the atoms' spin on three Pr and one Li, its 2 nearest Li (at first 1.90 to 1.98 Å away) move by 0.1 to 0.4 Å outwards. At a charge of 0, its 2 nearest Li (at first 1.90 to 1.98 Å away) move about 0.1 Å outwards. At a charge of −1, with one unpaired electron and 41% of the atoms' spin on one Pr, its 2 nearest Li (at first 1.90 to 1.98 Å away) move about 0.1 Å outwards. At a charge of −2, its 2 nearest Li (at first 1.90 to 1.98 Å away) move about 0.15 Å outwards.", "At a charge of +2, DD-RSH-CAM leaves a force of 1.0 eV/Å, net of any in the perfect cell, on an atom, so that state might gain up to some tenths of an eV by relaxing.", "In the study in r²SCAN, the last electron at a charge of −1 is bound hardly more deeply, if at all, than one that traps itself in the perfect crystal, which gains perhaps 0.24 eV with its self-interaction avoided. So it may belong or pass to the host, and that charge may not be stable. In our tests on nine oxides of Zn, Cd or main-group metals, DD-RSH-CAM's gap was always wider than the measured one, by 0.7 eV on average. So this gap may be too wide, and levels may lie nearer one edge or both than is given.", "The remaining notes are on the crystal's structure and ground state.", "Learned potentials relaxed some other structures of this formula and put them higher, and DFT didn't calculate them, so one may still be lower."]}, "run_times": {"this_property": ["Our DFT code, r²SCAN DFPT permittivity and Born charges with their ground state (16 atoms, 48 k-points, 4×4×4 k-mesh for the field's response in a reduced basis, 128-point k-mesh for the sum of the electric susceptibility): 73 s on 16 vCPUs (AMD EPYC).", "Our DFT code, RPA@r²SCAN dielectric matrix at one q-point with its ground state (16 atoms, 4 k-points, 849 empty bands, 150 eV screening cutoff): 22 s on 16 vCPUs (AMD EPYC).", "Our DFT code, DD-RSH-CAM single point (16 atoms, 30 k-points): 36 s on 16 vCPUs (AMD EPYC).", "Our DFT code, DD-RSH-CAM's screened stand-in single point with band energies (16 atoms, 30 k-points, bands at 3 k-points): 73 s on 16 vCPUs (AMD EPYC).", "Our DFT code, r²SCAN single point (16 atoms, 48 k-points): 10 s on 4 vCPUs (AMD EPYC).", "Our DFT code, HSE06 single point with band energies (16 atoms, 30 k-points, bands at 3 k-points): 73 s on 16 vCPUs (AMD EPYC).", "Our DFT code, r²SCAN single point with band energies (16 atoms, 90 k-points, bands at 4 k-points): 12 s on 4 vCPUs (AMD EPYC).", "Our DFT code, r²SCAN DFPT Γ-point phonons, permittivity and Born charges with their ground state (16 atoms, 48 k-points, 4×4×4 k-mesh for the field's response in a reduced basis, 128-point k-mesh for the sum of the electric susceptibility): 4.5 min on 16 vCPUs (AMD EPYC).", "pydefect, finite-size charge corrections, 18 runs: 2 to 4 s each on 4 vCPUs, summing to 53 s.", "Its runs, timed or not, include those on the perfect crystal, and the semilocal search for the defect's structures."]}}